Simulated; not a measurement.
{"formula": "BaPd2InSn", "space_group": "P4/nmm", "property": "orbital make-up of the electronic states", "method": {"name": "r²SCAN, with Löwdin's projections of the states", "program": "our DFT code", "known_error": "In our tests on 61 crystals, our DFT code and VASP agreed within 0.05 eV on a centre and 1 point on a share nine times in ten, but another choice of orbitals often changes a share by 10 to 60% of itself, and typically moves a centre by 0.1 eV, or by 0.3 for an early metal's d and 0.7 for a metal's p."}, "notes": ["Our DFT code projects the states on free atoms' orbitals, made orthogonal by Löwdin's method, and our own script averages over energy, so counts and shares are approximate.", "A shell's centre is the mean energy of the middle 80% of its filled states, over all its element's atoms, and its marks are the means around their 10% and 90% points. Its count includes its share of the bonds, so a formally empty shell has one too.", "Energies are from the Fermi level, and states are counted down to −12 eV, or −17 for Ba 5p, In 5s, In 5p, Sn 5s and Sn 5p. A shell may have gaps between its marks, so its centre is a mean and needn't be a level. Weight in a distant band can pull a mark far out, and the centre too.", "Densities of states are of both spins, and are converged to about 5%, except beside narrow peaks and in dips. Those at the Fermi level are averaged over about 0.1 eV, so beside a steep edge they take in its tail.", "The rest of the states lies in shells that aren't named, such as most elements' outer s, or in no orbital, as between the atoms. Most metals' empty p shells aren't projected on, so their neighbours' counts and shares take in part of that weight.", "The empty d shell of Ba is projected on for the shares, and not for the counts.", "The d shell of Ba is wide enough to take in part of the neighbours' states, so its weight at the Fermi level can be too high.", "These states are calculated without spin–orbit coupling, which would split Ba 5p, In 5p and Sn 5p."], "caution": "The crystal's structure or ground state is in some doubt; see the notes after the results.", "structure": {"origin_choice": 2, "cell": {"a": 4.818, "c": 10.622}, "sites": [["Ba", "2c", 0.25, 0.25, 0.241], ["Pd", "2a", 0.75, 0.25, 0], ["Pd", "2c", 0.25, 0.25, 0.6236], ["In", "2c", 0.25, 0.25, 0.8826], ["Sn", "2b", 0.75, 0.25, 0.5]], "relaxed_in": "r²SCAN", "starting_structure": "a calculated one from the Open Quantum Materials Database"}, "values": {"filled_shells": {"Ba 5p": {"electrons_per_atom": 6.0, "centre_eV": -13.54, "lower_mark_eV": -13.6, "upper_mark_eV": -12.9}, "Pd 4d": {"electrons_per_atom": 9.4, "centre_eV": -2.96, "lower_mark_eV": -4.0, "upper_mark_eV": -2.0}, "In 5s": {"electrons_per_atom": 1.4, "centre_eV": -5.51, "lower_mark_eV": -6.8, "upper_mark_eV": -1.3}, "In 5p": {"electrons_per_atom": 2.2, "centre_eV": -2.24, "lower_mark_eV": -5.4, "upper_mark_eV": -0.3}, "Sn 5s": {"electrons_per_atom": 1.5, "centre_eV": -7.2, "lower_mark_eV": -9.1, "upper_mark_eV": -1.9}, "Sn 5p": {"electrons_per_atom": 2.8, "centre_eV": -2.58, "lower_mark_eV": -6.1, "upper_mark_eV": -0.4}}, "states_at_the_fermi_level_per_eV_per_atom": 0.44, "mean_states_per_eV_per_atom_in_ranges_from_the_fermi_level": {"−1.5 to 0 eV": 0.5, "−0.3 to 0 eV": 0.52, "0 to 0.3 eV": 0.45, "0 to 1.5 eV": 0.48}, "shares_at_the_fermi_level_percent": {"In 5p": 25, "Sn 5p": 24, "Ba 5d": 20, "Pd 4d": 18, "In 5s": 3, "Sn 5s": 3, "the rest": 8}, "states_at_the_fermi_level_per_eV_per_atom_of_its_element": {"Ba 5d": 0.44, "Pd 4d": 0.2, "In 5s": 0.076, "In 5p": 0.55, "Sn 5s": 0.063, "Sn 5p": 0.53}}, "ground_state": {"method": "r²SCAN", "program": "our DFT code", "energy_above_hull_meV_per_atom": 31, "magnetic_order": "none"}, "notes_on_the_results": {"notes": ["Within 1.5 eV of the Fermi level the density of states, per eV and atom and averaged over about 0.1 eV, is highest (0.69) at −0.75 eV. Within 1.5 eV of the Fermi level it is lowest (0.32) at the lower end of that range.", "The remaining notes are on the crystal's structure and ground state.", "Another structure of this formula, one from OQMD in space group P4/nmm too but with its atoms arranged differently, lies 23 meV per atom below the crystal."]}, "run_times": {"this_property": ["Our DFT code, r²SCAN single point with density of states, 2 runs (10 atoms, 256 k-points, 1,372-point k-mesh for the density of states): 23 to 32 s each on 16 vCPUs (AMD EPYC).", "Of these, the runs added for the analysis of the shells (methods run: r²SCAN) used 6.1 vCPU-minutes.", "Of these, the runs added for the analysis of the Fermi level (methods run: r²SCAN) used 8.5 vCPU-minutes.", "A calculation may also rest on runs that weren't added for it."]}}